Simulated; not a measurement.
{"formula": "BiAsS3", "space_group": "Pnma", "property": "band gap under pressure", "method": {"name": "r²SCAN+rVV10, from cells of slightly less and more volume with the shape and atoms relaxed, at 0 K", "program": "dft", "known_error": "In our tests of r²SCAN on nine mostly stiff crystals without moments, the gap's dE/d ln V was on average 1.0 eV from the measured one and its dE/dP 7 meV per GPa, though a soft crystal's error per GPa can be many times that."}, "notes": ["Its molecules, chains or layers are only weakly bound to one another, so the modulus, and any slope per GPa, is rough.", "The slopes leave out spin–orbit coupling, which can change them.", "The remaining notes are on the crystal's structure and ground state.", "With spin–orbit coupling a gap in r²SCAN+rVV10 is usually too narrow, so it needn't be nearer the real one than the gap without."], "caution": "The crystal's structure or ground state is in some doubt; see the notes after the results.", "structure": {"cell": {"a": 9.406, "b": 3.783, "c": 13.197}, "sites": [["Bi", "4c", 0.0041, 0.25, 0.1391], ["As", "4c", 0.1549, 0.25, 0.5696], ["S", "4c", 0.1611, 0.25, 0.973], ["S", "4c", 0.3028, 0.25, 0.7099], ["S", "4c", 0.4859, 0.25, 0.1263]], "relaxed_in": "r²SCAN+rVV10", "starting_structure": "a calculated one from the Alexandria database"}, "values": {"gap_slope_with_pressure_meV_per_GPa": -82.0, "gap_slope_with_log_volume_eV": 1.98, "least_direct_gap_slope_with_log_volume_eV": 1.26, "hydrostatic_bulk_modulus_GPa": 24.1}, "ground_state": {"method": "r²SCAN+rVV10", "program": "dft", "energy_above_hull_meV_per_atom": 49, "band_gap_eV": 1.01, "band_gap_with_spin_orbit_eV": 0.9, "magnetic_order": "none"}, "notes_on_the_results": {"notes": ["With 2% less and more volume (steps of 0.02 in ln V), and the shape and atoms relaxed, the pressure changes by +0.52 and −0.44 GPa, which is a bulk modulus of 24.1 GPa. Each 1% of volume changes a by 0.81%, b by 0.07% and c by 0.12%.", "The r²SCAN+rVV10 gap changes by −43 meV when squeezed and by +37 meV when stretched, so dE/d ln V is 1.98 eV and dE/dP is −82.0 meV per GPa.", "The least direct gap changes by −26 meV when squeezed and by +24 meV when stretched, so its dE/d ln V is 1.26 eV and its dE/dP is −52.1 meV per GPa.", "The remaining notes are on the crystal's structure and ground state.", "Spin–orbit coupling narrows the gap in r²SCAN+rVV10 little, if at all. In our tests on such compounds of Pb, Bi or Po, that gap was typically 20 to 30% narrower than HSE06's, which may itself be too wide."]}, "run_times": {"this_property": ["r²SCAN+rVV10 relaxation in a fixed cell, 6 runs (20 atoms, 84 k-points): from 20 s (5 steps) to 50 s (7 steps) on 16 vCPUs (AMD EPYC), summing to 3.5 min.", "r²SCAN+rVV10 single point with band energies, 3 runs (20 atoms, 20 k-points): from 10 s (bands at 31 k-points) to 10 s (bands at 33 k-points) on 16 vCPUs (AMD EPYC), summing to 30 s.", "Together these used 65 vCPU-minutes."]}}